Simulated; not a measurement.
{"formula": "BaCO3", "space_group": "Pmmn", "property": "electronic permittivity and Born charges", "method": {"name": "HSE06 perturbation theory, with the ions held, on the structure from r²SCAN", "program": "dft", "known_error": "In our tests of HSE06 on 19 crystals without moments, the electronic permittivity was typically 2% from the measured one, and at worst 35% too low."}, "notes": ["The indices and the reflectance, at normal incidence, hold well below the gap and above the vibrations, and the polarisability is by Clausius and Mossotti's relation. A single permittivity is a mean over directions, and the single index and the reflectance follow from the mean electronic permittivity. The principal indices are listed lowest first, and the birefringence is their spread.", "Tensors have x along a and y in the plane of a and b, and a Born tensor is that of the atom at its site's listed position, with a row for each direction of the field. An element's sites are numbered in the structure's order.", "The structure's stability wasn't tested in HSE06.", "The remaining notes are on the crystal's structure and ground state.", "The gap in r²SCAN is typically 20 to 30% too narrow, by our tests."], "values": {"electronic_permittivity": 2.97, "refractive_index": 1.72, "principal_refractive_indices": [1.625, 1.759, 1.784], "birefringence": 0.16, "reflectance_below_the_gap": 0.071, "electronic_polarisability_Å3_per_formula_unit": 6.3, "electronic_permittivity_tensor": [[2.64, 0, 0], [0, 3.18, 0], [0, 0, 3.09]], "born_charges_e": [{"site": "Ba", "mean": 2.82, "tensor": [[2.61, 0, 0], [0, 2.98, 0], [0, 0, 2.87]]}, {"site": "C", "mean": 2.18, "tensor": [[0.29, 0, 0], [0, 3.21, 0], [0, 0, 3.04]]}, {"site": "O1", "mean": -1.68, "tensor": [[-0.92, 0, 0], [0, -1.63, 0], [0, 0, -2.48]]}, {"site": "O2", "mean": -1.66, "tensor": [[-0.99, 0, 0], [0, -2.27, 0.58], [0, 0.55, -1.71]]}]}, "measured": ["Measured on BaCO3 (aragonite type, Pnma): refractive index 1.62 (average over the principal directions).", "Measured on BaCO3 (witherite, Pnma): refractive index 1.6 (powder, pigment, direction-averaged).", "Measured on BaCO3 (witherite, Pnma): size of the birefringence 0.148 (at 589 nm, gamma minus alpha).", "Measured on BaCO3 (witherite, Pnma): size of the birefringence 0.148 (single crystal, at 589 nm)."], "structure": {"origin_choice": 2, "cell": {"a": 5.188, "b": 5.539, "c": 4.627}, "sites": [["Ba", "2a", 0.25, 0.25, 0.1226], ["C", "2b", 0.25, 0.75, 0.4952], ["O", "2b", 0.25, 0.75, 0.216], ["O", "4e", 0.25, 0.5486, 0.6342]], "relaxed_in": "r²SCAN", "starting_structure": "a calculated one from the Materials Cloud three-dimensional crystals database, as copied in the data set Massive Atomic Diversity"}, "ground_state": {"method": "r²SCAN", "program": "dft", "energy_above_hull_meV_per_atom": 47, "magnetic_order": "none"}, "notes_on_the_results": {"notes": ["The remaining notes are on the crystal's structure and ground state.", "The crystal lies 47 meV per atom above another structure of this formula, a measured one (COD 9013804) in space group Pnma."]}, "run_times": {"this_property": ["HSE06 single point (10 atoms, 24 k-points): 7 s on 16 vCPUs (Intel Xeon).", "HSE06 DFPT permittivity and Born charges with their ground state (10 atoms, 24 k-points, further k-points of its own for the field's response): 12 s on 16 vCPUs (AMD EPYC).", "Together these used 5.1 vCPU-minutes."]}}